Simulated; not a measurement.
{"series": "Guests put into the same voids of amorphous Ta₅₀Si₂₀N₃₀, in which only the guest changes", "guest": "Ti", "host": "amorphous Ta₅₀Si₂₀N₃₀", "what": "One extra Ti atom, put in turn into each cell's roomiest void and the roomiest that lies 4.5 Å or more from that, and the lowest way that was found out of the place in which it comes to rest. That can be the site of a host atom, which it has pushed away. These are single hops, often uphill or with neighbours moving too, and not a path across the film.", "method": "Plane-wave PAW DFT in our DFT code, in neutral cells at the host's own lattice, with a Gaussian smearing of 0.1 eV and no vibrational terms. r²SCAN relaxed the atoms to about 0.025 eV/Å, and ran climbing-image elastic bands to 0.06, at the one k-point (¼, ¼, ¼) and without the program's default test that a top has only one unstable direction. Its energies are single points with a search for lower electronic states, on a shifted 2×2×2 mesh, with a smooth cutoff centred on 510 eV, and are extrapolated to no smearing. PBEsol and RPBE have the same structures, scaled to the host's volume in that functional, with no relaxation or search of their own, so a very low barrier can come out negative. They start from r²SCAN's state, or for a foreign guest from V to Ni afresh, with a moment on it.", "search": "The learned potential PET-MAD-S 1.6 let the guest fall, up to six times, to any lower state that it found within 2 Å or behind a barrier under 0.3 eV. It then pulled it in up to 16 directions until it rested in a well 2 Å or more away, and relaxed up to six of those paths. r²SCAN ran up to four of the lowest. From r²SCAN's start, another learned potential then made bands to up to 32 points around the guest, and r²SCAN ran up to three of the lowest. Where r²SCAN met a lower start, both searches proposed again from there, for up to six rounds in all. r²SCAN's lowest band from the last start that moves the guest 1.8 Å or more is given, with any that ends in a well preferred. In 3 of the voids a like guest's result pointed to a much lower path or site, so its path, or its whole structure with this guest in its place, was tried too, with more rounds from any lower start. ", "definitions": "The solution energy is the cell's with the guest, less the host's and that of an atom of the guest's element. Where the host relaxed to a lower state once the guest was taken out, that state is the reference (host_settled_by_eV). The barrier is the path's top over its start, and the top over the element is the sum of those two. Any settling of the glass along the path counts in its top and end. Where the guest's resting place includes the chief moves of a still lower state, which the same cell reached once a guest was taken out in another run, that one is the reference (host_settled_in_another_run_by_eV). An element's reference is its crystal, relaxed in each functional: hexagonal close-packed Ti. A rate is (kT/h) exp(−barrier/kT), with that prefactor assumed, for a guest that is already at the start. It ignores the hop back, and so is no rate of diffusion. Neighbours lie within 0.45 Å of the sum of the two covalent radii. Charges and volumes are Bader's, and are null where the program warned of unstable basins at or beside the guest, and for Be, whose charges proved erratic. Moments are Hirshfeld's, and in a host that is otherwise no magnet a small one on the cell alone may be an artefact. atoms_near lists those within 3.6 Å of the guest, by their x, y and z from it in Å. band is at the one k-point, and gives each image's distance of the guest from its start in Å, and its energy in eV. Of the other bands, an unfinished one was usually stopped as too high, so its top is no saddle, and one to no well ends under 0.05 eV below its top. band's_warnings are the program's own codes. estimated_change_at_a_relaxed_volume_eV comes from the pressures and the bulk modulus, and isn't included in any value.", "lab_check": "This missed its check. It rests on three loose measurements of Cu's activation energy, with a mark of 25% on average. The last probably includes the energy of solution, and our mean top over the element is 58% under it. We found no value that we could use for amorphous Ta–N, Ta–Si–N, Ti–Si–N, W–N or a carbide. In 32 scored cases in metallic glasses the same barrier was on average 53% off, and too low in all. So these single hops' barriers and rates shouldn't be taken for those of long-range diffusion. No solution energy was checked.", "known_errors": "Sites differ, so in nitrides and carbides a case's mean solution energy has a standard error of about 0.24 eV (34% of its typical size), and its mean barrier one of 0.23 eV (18%). In other hosts those are 0.16 eV (26%) and 0.18 eV (16%). A missed path leaves a barrier too high, and a missed site leaves a solution energy too high and usually its barrier too low. A settling of the glass that no run exposed counts as binding, and leaves a solution energy too low. The later rounds of the search lowered the first round's top by over 0.1 eV in 161 of 791 voids. In 5% of hops the motion across the top is chiefly the host's, so the barrier of the guest's own step may differ. In 15 cases, a search twice as hard from another seed moved 90 solution energies by a mean of 0.24 eV (31% of their mean size): 22 down and 14 up by over 0.1 eV, and at worst by 2.0. It moved 88 barriers by a mean of 0.29 eV (22% of their mean size): 22 down and 24 up by over 0.1 eV, and at worst by 2.5. It moved those 15 cases' mean barriers by a mean of 0.16 eV (12% of their mean size). Going from the one k-point to the mesh moved 1309 barriers of voids and vacancies by a mean of 0.05 eV (5% of their mean size), and a 3×3×3 mesh then moved 16 voids' barriers by a mean of 0.02 eV (1% of their mean size). VASP's r²SCAN, on the same structures, differed from 23 barriers by a mean of 0.005 eV (0.5% of their mean size). The test of a top's order left 13 voids' barriers unchanged, 12 of them in metallic glasses. Three more, in trial cells of nitrides, gave no comparison, as the repeat found a lower start. No larger cell was tried.", "the_host": {"cells": "3 periodic cells with no surface, chosen from four or five for a low energy and no strong Bragg peak, though so small a cell can be partly ordered or demixed. Learned potentials quenched them from the melt (NEP89, under 1 GPa, at about 9, 30 and 100 K/ps), with springs to keep hot anions from pairing. The learned PET-MAD-S 1.6 annealed each briefly and kept whichever of 750 or more local disturbances, swaps of unlike atoms among them, lowered it, and r²SCAN relaxed it to about zero stress. Such a glass can still settle further, and a deposited film can be more porous, less pure or crystalline.", "atoms_in_a_cell": {"N": 33, "Si": 22, "Ta": 55}, "in_r²SCAN_without_spin": {"density_g_cm3": 12.28, "one_cell's_rough_bulk_modulus_GPa": 220, "states_at_the_Fermi_level_per_eV_and_atom": 0.37, "mean_Bader_charges_e": {"N": -1.72, "Si": -0.85, "Ta": 1.37}}}, "over_the_voids": {"solution_energy_eV": {"count": 6, "mean": {"r²SCAN": -1.28, "PBEsol": -1.29, "RPBE": -1.12}, "r²SCAN's_range": [-0.56], "r²SCAN's_standard_error": 0.23, "methods'_agreement_beyond_0.05_eV": {"on_each_member's_sign": {"agree": 6, "disagree": 0}, "on_each_pair's_order": {"agree": 9, "disagree": 3, "too_close_to_tell": 3}}}, "barrier_eV": {"count": 6, "mean": {"r²SCAN": 1.98, "PBEsol": 2.03, "RPBE": 1.87}, "r²SCAN's_range": [1.08, 4.1], "r²SCAN's_standard_error": 0.46, "methods'_agreement_beyond_0.05_eV": {"on_each_member's_sign": {"agree": 6, "disagree": 0}, "on_each_pair's_order": {"agree": 14, "disagree": 1}}}, "top_over_the_element_eV": {"count": 6, "mean": {"r²SCAN": 0.69, "PBEsol": 0.74, "RPBE": 0.76}, "r²SCAN's_range": [-0.14], "r²SCAN's_standard_error": 0.3, "methods'_agreement_beyond_0.05_eV": {"on_each_member's_sign": {"agree": 5, "disagree": 0, "too_close_to_tell": 1}, "on_each_pair's_order": {"agree": 13, "disagree": 2}}}}, "voids": [{"cell": 1, "solution_energy_eV": {"PBEsol": -1.37, "RPBE": -1.09}, "barrier_eV": {"PBEsol": 1.5, "RPBE": 1.2}, "top_over_the_element_eV": {"PBEsol": 0.12, "RPBE": 0.1}, "end_over_start_eV": {"PBEsol": 1.07, "RPBE": 0.73}, "log10_of_the_hop's_rate_per_s": {"100 °C": {"r²SCAN": -3.8, "PBEsol": -7.3, "RPBE": -3.3, "spread": 4.0}, "400 °C": {"r²SCAN": 3.9, "PBEsol": 1.9, "RPBE": 4.2, "spread": 2.3}}, "in_r²SCAN": {"start's_distance_from_the_void_Å": 0.6, "at_the_start": {"neighbours": {"N": {"count": 2, "shortest_Å": 2.01, "mean_Å": 2.09}, "Si": {"count": 4, "shortest_Å": 2.47, "mean_Å": 2.68}, "Ta": {"count": 7, "shortest_Å": 2.74, "mean_Å": 3.02}}, "charge_e": 1.31, "volume_Å³": 9.9, "moment_μB": 0.0}, "host_atoms_displaced_over_1_Å_at_the_start": {}, "rise_in_the_cell's_pressure_on_insertion_GPa": 1.88, "estimated_change_at_a_relaxed_volume_eV": {"solution_energy": -0.07, "barrier": -0.01}, "at_the_top": {"neighbours": {"Si": {"count": 5, "shortest_Å": 2.33, "mean_Å": 2.65}, "Ta": {"count": 6, "shortest_Å": 2.69, "mean_Å": 3.24}}, "charge_e": 1.12, "volume_Å³": 11.5, "moment_μB": 0.0}, "moving_most_across_the_top": "the guest", "at_the_end": {"neighbours": {"Si": {"count": 6, "shortest_Å": 2.36, "mean_Å": 2.58}, "Ta": {"count": 5, "shortest_Å": 2.86, "mean_Å": 3.18}}, "charge_e": 1.18, "volume_Å³": 11.0, "moment_μB": 0.0}, "jump_Å": 2.35, "neighbours_left_behind": 9, "other_atoms_that_moved_over_1_Å": [], "band": [[0.0, 0.0], [0.2, 0.14], [0.8, 0.74], [1.6, 1.34], [2.1, 1.08], [2.3, 0.8], [2.4, 0.89]], "band's_warnings": ["neb_end_point"], "other_bands'_tops_eV": ["1.35", "1.35", "3.22 (unfinished)"], "moved_with_spin": false, "rise_in_the_cell's_pressure_from_start_to_top_GPa": 0.16}}, {"cell": 1, "solution_energy_eV": {"r²SCAN": -0.56, "PBEsol": -0.56, "RPBE": -0.36}, "barrier_eV": {"r²SCAN": 1.68, "PBEsol": 1.66, "RPBE": 1.49}, "top_over_the_element_eV": {"r²SCAN": 1.12, "PBEsol": 1.1, "RPBE": 1.12}, "end_over_start_eV": {"r²SCAN": -0.46, "PBEsol": -0.38, "RPBE": -0.54}, "log10_of_the_hop's_rate_per_s": {"100 °C": {"r²SCAN": -9.8, "PBEsol": -9.5, "RPBE": -7.2, "spread": 2.6}, "400 °C": {"r²SCAN": 0.6, "PBEsol": 0.7, "RPBE": 2.0, "spread": 1.4}}, "in_r²SCAN": {"start's_distance_from_the_void_Å": 0.5, "at_the_start": {"neighbours": {"N": {"count": 2, "shortest_Å": 2.2, "mean_Å": 2.21}, "Si": {"count": 3, "shortest_Å": 2.47, "mean_Å": 2.61}, "Ta": {"count": 9, "shortest_Å": 2.66, "mean_Å": 3.02}}, "charge_e": 1.11, "volume_Å³": 9.7, "moment_μB": 0.0}, "host_atoms_displaced_over_1_Å_at_the_start": {}, "rise_in_the_cell's_pressure_on_insertion_GPa": 1.4, "estimated_change_at_a_relaxed_volume_eV": {"solution_energy": -0.04, "barrier": -0.02}, "at_the_top": {"neighbours": {"N": {"count": 2, "shortest_Å": 2.04, "mean_Å": 2.19}, "Si": {"count": 3, "shortest_Å": 2.64, "mean_Å": 2.72}, "Ta": {"count": 10, "shortest_Å": 2.62, "mean_Å": 3.17}}, "charge_e": 1.27, "volume_Å³": 10.1, "moment_μB": 0.0}, "moving_most_across_the_top": "Si, 4.8 Å from the guest", "at_the_end": {"neighbours": {"N": {"count": 3, "shortest_Å": 2.04, "mean_Å": 2.11}, "Si": {"count": 2, "shortest_Å": 2.57, "mean_Å": 2.72}, "Ta": {"count": 8, "shortest_Å": 2.85, "mean_Å": 3.12}}, "charge_e": 1.53, "volume_Å³": 9.9, "moment_μB": 0.0}, "jump_Å": 2.19, "neighbours_left_behind": 7, "other_atoms_that_moved_over_1_Å": ["Si 2.4", "Ta 2.3"], "band": [[0.0, 0.0], [0.1, 0.41], [0.2, 1.61], [0.5, 1.65], [0.8, 1.39], [1.0, 0.81], [0.6, 0.8], [1.7, 0.2], [2.2, -0.47], [2.2, -0.58], [2.2, -0.47]], "band's_warnings": ["neb_end_point"], "other_bands'_tops_eV": ["1.73", "2.20", "2.46 (unfinished)", "2.62 (unfinished)", "2.70 (unfinished)", "3.02 (unfinished)"], "moved_with_spin": false, "rise_in_the_cell's_pressure_from_start_to_top_GPa": 0.28}}, {"cell": 2, "solution_energy_eV": {"r²SCAN": -1.21, "PBEsol": -1.17, "RPBE": -1.15}, "barrier_eV": {"r²SCAN": 1.08, "PBEsol": 1.08, "RPBE": 1.01}, "top_over_the_element_eV": {"r²SCAN": -0.14, "PBEsol": -0.09, "RPBE": -0.14}, "end_over_start_eV": {"r²SCAN": 1.01, "PBEsol": 0.87, "RPBE": 0.82}, "log10_of_the_hop's_rate_per_s": {"100 °C": {"r²SCAN": -1.6, "PBEsol": -1.7, "RPBE": -0.7, "spread": 1.0}, "400 °C": {"r²SCAN": 5.1, "PBEsol": 5.0, "RPBE": 5.6, "spread": 0.6}}, "in_r²SCAN": {"start's_distance_from_the_void_Å": 1.2, "at_the_start": {"neighbours": {"N": {"count": 4, "shortest_Å": 1.93, "mean_Å": 2.13}, "Si": {"count": 1, "shortest_Å": 2.49, "mean_Å": 2.49}, "Ta": {"count": 8, "shortest_Å": 2.86, "mean_Å": 3.14}}, "charge_e": 1.68, "volume_Å³": 9.2, "moment_μB": 0.0}, "host_atoms_displaced_over_1_Å_at_the_start": {"N": 2, "Si": 1, "Ta": 1}, "rise_in_the_cell's_pressure_on_insertion_GPa": 2.68, "estimated_change_at_a_relaxed_volume_eV": {"solution_energy": -0.16, "barrier": 0.0}, "at_the_top": {"neighbours": {"N": {"count": 2, "shortest_Å": 1.9, "mean_Å": 1.94}, "Si": {"count": 2, "shortest_Å": 2.41, "mean_Å": 2.44}, "Ta": {"count": 8, "shortest_Å": 2.71, "mean_Å": 3.14}}, "charge_e": 1.41, "volume_Å³": 9.9, "moment_μB": 0.0}, "moving_most_across_the_top": "the guest", "at_the_end": {"neighbours": {"N": {"count": 2, "shortest_Å": 1.93, "mean_Å": 1.95}, "Si": {"count": 3, "shortest_Å": 2.5, "mean_Å": 2.52}, "Ta": {"count": 8, "shortest_Å": 2.78, "mean_Å": 3.19}}, "charge_e": 1.42, "volume_Å³": 9.3, "moment_μB": 0.0}, "jump_Å": 1.91, "neighbours_left_behind": 5, "other_atoms_that_moved_over_1_Å": ["N 1.4", "Ta 1.3", "Si 1.1"], "band": [[0.0, 0.0], [0.2, 0.31], [0.3, 0.5], [0.3, 0.52], [0.4, 0.53], [0.7, 0.89], [1.1, 1.15], [1.7, 0.86], [1.8, 0.93], [1.8, 1.01], [1.9, 1.0]], "band's_warnings": ["neb_end_point"], "other_bands'_tops_eV": ["2.04", "2.10", "3.59 (unfinished)"], "moved_with_spin": false, "rise_in_the_cell's_pressure_from_start_to_top_GPa": 0.03}}, {"cell": 2, "took_the_site_of_a_host_atom": "Ta", "barrier_eV": {"r²SCAN": 4.1, "PBEsol": 4.01, "RPBE": 3.6}, "end_over_start_eV": {"r²SCAN": 3.74, "PBEsol": 3.77, "RPBE": 3.26}, "log10_of_the_hop's_rate_per_s": {"100 °C": {"r²SCAN": -42.5, "PBEsol": -41.3, "RPBE": -35.8, "spread": 6.7}, "400 °C": {"r²SCAN": -17.5, "PBEsol": -16.9, "RPBE": -13.8, "spread": 3.7}}, "host_settled_in_another_run_by_eV": {"r²SCAN": 0.66}, "in_r²SCAN": {"start's_distance_from_the_void_Å": 2.3, "at_the_start": {"neighbours": {"N": {"count": 3, "shortest_Å": 1.98, "mean_Å": 2.02}, "Si": {"count": 2, "shortest_Å": 2.84, "mean_Å": 2.94}, "Ta": {"count": 9, "shortest_Å": 2.81, "mean_Å": 3.15}}, "charge_e": 1.58, "volume_Å³": 9.7, "moment_μB": 0.0}, "host_atoms_displaced_over_1_Å_at_the_start": {"N": 2, "Ta": 2}, "rise_in_the_cell's_pressure_on_insertion_GPa": 0.71, "estimated_change_at_a_relaxed_volume_eV": {"solution_energy": 0.01, "barrier": -0.06}, "at_the_top": {"neighbours": {"N": {"count": 2, "shortest_Å": 2.25, "mean_Å": 2.49}, "Si": {"count": 2, "shortest_Å": 2.52, "mean_Å": 2.52}, "Ta": {"count": 6, "shortest_Å": 2.77, "mean_Å": 2.86}}, "charge_e": 1.13, "volume_Å³": 11.0, "moment_μB": 0.0, "atoms_near": "N 2.09 -0.82 -0.16; Si -1.98 0.16 1.54; Si 0.43 1.51 -1.97; N 0.88 2.15 1.42; Ta 1.48 -1.00 -2.11; Ta -0.73 2.68 0.13; Ta 1.41 -2.01 1.36; Ta 0.12 0.58 2.77; Ta -1.41 -1.99 -1.55; Ta -2.94 0.55 -0.78; Si -0.81 -1.78 2.61; N 2.05 -0.27 2.59"}, "moving_most_across_the_top": "the guest", "at_the_end": {"neighbours": {"N": {"count": 1, "shortest_Å": 2.26, "mean_Å": 2.26}, "Si": {"count": 4, "shortest_Å": 2.46, "mean_Å": 2.76}, "Ta": {"count": 7, "shortest_Å": 2.64, "mean_Å": 2.95}}, "charge_e": 1.1, "volume_Å³": 11.0, "moment_μB": 0.0}, "jump_Å": 3.86, "neighbours_left_behind": 11, "other_atoms_that_moved_over_1_Å": ["Si 2.2", "Si 1.2"], "band": [[0.0, 0.0], [0.2, 0.22], [1.2, 1.24], [1.6, 0.94], [1.6, 1.04], [1.8, 1.39], [2.1, 2.33], [2.8, 3.11], [3.0, 3.77], [3.5, 4.2], [3.9, 3.91]], "other_bands'_tops_eV": ["4.34 (unfinished)"], "moved_with_spin": false, "rise_in_the_cell's_pressure_from_start_to_top_GPa": 1.54}}, {"cell": 3, "doubts": ["Some of these results are doubtful; see the notes after them."], "solution_energy_eV": {"r²SCAN": -1.25, "PBEsol": -1.57, "RPBE": -1.13}, "end_over_start_eV": {"PBEsol": 0.4, "RPBE": 0.08}, "log10_of_the_hop's_rate_per_s": {"100 °C": {"r²SCAN": -7.6, "PBEsol": -8.4, "RPBE": -9.7, "spread": 2.1}, "400 °C": {"r²SCAN": 1.8, "PBEsol": 1.3, "RPBE": 0.7, "spread": 1.1}}, "in_r²SCAN": {"start's_distance_from_the_void_Å": 1.5, "at_the_start": {"neighbours": {"N": {"count": 3, "shortest_Å": 2.04, "mean_Å": 2.1}, "Si": {"count": 2, "shortest_Å": 2.55, "mean_Å": 2.55}, "Ta": {"count": 8, "shortest_Å": 2.79, "mean_Å": 3.04}}, "charge_e": 1.47, "volume_Å³": 9.3, "moment_μB": 0.0}, "host_atoms_displaced_over_1_Å_at_the_start": {"Si": 1}, "rise_in_the_cell's_pressure_on_insertion_GPa": 1.44, "estimated_change_at_a_relaxed_volume_eV": {"solution_energy": -0.05, "barrier": 0.03}, "at_the_top": {"neighbours": {"N": {"count": 3, "shortest_Å": 1.95, "mean_Å": 2.03}, "Si": {"count": 2, "shortest_Å": 2.57, "mean_Å": 2.62}, "Ta": {"count": 9, "shortest_Å": 2.66, "mean_Å": 3.11}}, "charge_e": 1.33, "volume_Å³": 9.3, "moment_μB": 0.0}, "moving_most_across_the_top": "N, 5.1 Å from the guest", "at_the_end": {"neighbours": {"N": {"count": 3, "shortest_Å": 1.95, "mean_Å": 1.99}, "Si": {"count": 1, "shortest_Å": 2.53, "mean_Å": 2.53}, "Ta": {"count": 10, "shortest_Å": 2.83, "mean_Å": 3.23}}, "charge_e": 1.61, "volume_Å³": 9.4, "moment_μB": 0.0}, "jump_Å": 2.52, "neighbours_left_behind": 5, "other_atoms_that_moved_over_1_Å": ["Ta 1.8", "Si 1.0"], "band": [[0.0, 0.0], [0.7, 0.79], [1.4, 0.94], [1.9, 0.8], [2.0, 0.89], [2.1, 1.51], [2.1, 1.34], [2.1, 1.38], [2.1, 1.23], [2.5, 0.59], [2.5, -0.1]], "other_bands'_tops_eV": ["2.62 (unfinished)", "3.91 (unfinished)", "4.04 (unfinished)", "4.11 (unfinished)"], "moved_with_spin": false, "rise_in_the_cell's_pressure_from_start_to_top_GPa": -0.62}, "notes_on_the_results": {"doubts": ["The motion across the top is chiefly that of other atoms, so the barrier of the hopping atom's own step may differ."]}}, {"cell": 3, "took_the_site_of_a_host_atom": "Si", "solution_energy_eV": {"r²SCAN": -1.28, "PBEsol": -0.76, "RPBE": -1.03}, "barrier_eV": {"r²SCAN": 2.25, "PBEsol": 2.38, "RPBE": 2.28}, "top_over_the_element_eV": {"r²SCAN": 0.97, "PBEsol": 1.62, "RPBE": 1.26}, "end_over_start_eV": {"r²SCAN": 1.26, "RPBE": 1.38}, "log10_of_the_hop's_rate_per_s": {"100 °C": {"r²SCAN": -17.5, "PBEsol": -19.2, "RPBE": -17.9, "spread": 1.7}, "400 °C": {"r²SCAN": -3.7, "PBEsol": -4.7, "RPBE": -3.9, "spread": 1.0}}, "host_settled_in_another_run_by_eV": {"r²SCAN": 0.14}, "in_r²SCAN": {"start's_distance_from_the_void_Å": 1.8, "at_the_start": {"neighbours": {"N": {"count": 2, "shortest_Å": 2.06, "mean_Å": 2.19}, "Si": {"count": 3, "shortest_Å": 2.44, "mean_Å": 2.6}, "Ta": {"count": 9, "shortest_Å": 2.7, "mean_Å": 3.11}}, "charge_e": 1.28, "volume_Å³": 10.0, "moment_μB": 0.0}, "host_atoms_displaced_over_1_Å_at_the_start": {"N": 1, "Si": 2, "Ta": 2}, "rise_in_the_cell's_pressure_on_insertion_GPa": 2.47, "estimated_change_at_a_relaxed_volume_eV": {"solution_energy": -0.13, "barrier": -0.18}, "at_the_top": {"neighbours": {"N": {"count": 2, "shortest_Å": 1.91, "mean_Å": 2.1}, "Si": {"count": 1, "shortest_Å": 2.44, "mean_Å": 2.44}, "Ta": {"count": 8, "shortest_Å": 2.62, "mean_Å": 3.2}}, "charge_e": 1.32, "volume_Å³": 11.3, "moment_μB": 0.0}, "moving_most_across_the_top": "the guest", "at_the_end": {"neighbours": {"N": {"count": 4, "shortest_Å": 1.95, "mean_Å": 2.3}, "Si": {"count": 3, "shortest_Å": 2.58, "mean_Å": 2.66}, "Ta": {"count": 7, "shortest_Å": 2.86, "mean_Å": 3.15}}, "charge_e": 1.5, "volume_Å³": 9.7, "moment_μB": 0.0}, "jump_Å": 3.23, "neighbours_left_behind": 9, "other_atoms_that_moved_over_1_Å": ["Si 3.2"], "band": [[0.0, 0.0], [0.1, 0.41], [0.2, 1.61], [0.2, 1.26], [0.2, 1.46], [0.2, 1.79], [0.3, 0.84], [1.0, 1.52], [1.9, 2.24], [2.7, 1.73], [3.2, 1.38]], "other_bands'_tops_eV": ["2.52 (unfinished)", "3.90 (unfinished)", "4.05 (unfinished)", "4.42 (unfinished)"], "moved_with_spin": false, "rise_in_the_cell's_pressure_from_start_to_top_GPa": 1.35}}], "run_times": ["a search for paths on the learned potential PET-MAD-S 1.6 (111 atoms): 4,501 s on 16 vCPUs (AMD EPYC).", "r²SCAN relaxations and elastic bands in our DFT code, for a guest in a void, 11 runs (111 atoms): 933 to 3,613 s each on 16 vCPUs (AMD EPYC, AMD EPYC 9755, Intel Xeon, Intel Xeon 6975P-C).", "searches for saddles and their ends with a learned potential, and not DFT, 7 runs (111 atoms): 50 to 100 s each on one shared H100.", "searches for lower electronic states, and single points in r²SCAN, PBEsol and RPBE, in our DFT code, 4 runs (110 to 111 atoms): 2,637 to 9,820 s each on 16 vCPUs (AMD EPYC 9755, Intel Xeon).", "r²SCAN relaxations and elastic bands in our DFT code, for a guest in a void, 6 runs (111 atoms): 35 to 81 s each on one H100.", "searches for lower electronic states, and single points in r²SCAN, PBEsol and RPBE, in our DFT code, 3 runs (111 atoms): 110 to 125 s each on one H100.", "a search for paths on the learned potential PET-MAD-S 1.6 (111 atoms): 1,499 s on 4 vCPUs (AMD EPYC).", "r²SCAN relaxation of an element's crystal in our DFT code (2 atoms): 12 s on 8 vCPUs (AMD EPYC).", "PBEsol relaxation of an element's crystal in our DFT code (2 atoms): 8 s on 8 vCPUs (AMD EPYC).", "RPBE relaxation of an element's crystal in our DFT code (2 atoms): 8 s on 8 vCPUs (AMD EPYC).", "searches for lower electronic states, and single points in r²SCAN, PBEsol and RPBE, in our DFT code, 3 runs (110 atoms): 40 to 50 s each on one H200."]}